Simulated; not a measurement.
{"title": "The residual resistivity of WC (WC type) with S on sites of C, 2.9 for each 100 of all its sites, which is 6% of its C sites", "composition, at.%": {"W": 50.0, "C": 47.1, "S": 2.9}, "the perfect crystal": "WC (WC type), P-6m2 (187)", "series": ["The residual resistivity of WC (WC type) with S on sites of C", "The residual resistivity of WC (WC type) with defects, about 3 for each 100 of all the crystal's sites", "The residual resistivity of carbides with S on sites of C, about 3 for each 100 of all the crystal's sites"], "method": "The Kubo–Greenwood formula, summed by our own script on the levels and velocities of plane-wave PAW DFT in VASP 6.6.1, in r²SCAN, PBEsol and LDA, all on structures that PBEsol relaxed at 520 eV on 2×2×2 k-points. Each method has one self-consistent run on each cell, on 8 other inequivalent k-points, at 400 eV, with a Gaussian smearing of 0.1 eV and the PBE PAW datasets C, S and W. The runs have no spin, and no moments were tried. A periodic cell conducts perfectly by itself, so each one's conductivity, as a mean over directions, was summed with an added scattering rate η of 0.1 to 0.5 eV (a Lorentzian's half width), and fitted to 1/(ρ + aη) + cη. The result is the cells' mean ρ, and the extrapolation is our own. The atoms are at rest, so it leaves out phonons, as well as grain boundaries, surfaces, spin–orbit coupling and localisation beyond the cell.", "structures found by": "Three supercells of different shapes each had 102 W and 102 C sites. In each, 6 random C atoms were replaced by S. Each cell was shaken and relaxed on the learned potential PET-MAD, and PBEsol then relaxed its atoms and its cell. The disorder is frozen in, and wasn't annealed. We didn't calculate whether the crystal would hold so much, or would hold it in this form, so a real film may instead have other defects, clusters or a second phase.", "our tests": "We compared about 680 of our results with about 3 defects for each 100 sites, in PBEsol, with the dilute limit by another method and program, which they needn't match exactly. In hosts with ample carriers, about 530 defects with no spin gave a median of 0.99 times that limit, with four fifths between 0.78 and 1.22 times, and all between 0.3 and 2.5. Another 70 weak scatterers, whose limit is under 5 µΩ·cm, gave 0.8 to 2.3 times, and 34 that were run with spin 0.2 to 1.9. In semimetals and other hosts with few carriers, 46 gave 0.1 to 3.3 times. That leaves out the cases that we call unresolved and ten whose guests lay in another place, and no larger amount was compared. The functionals share these errors, so their spread is no bound on them.", "lab check": "This method narrowly passed its lab check on crystals. r²SCAN (or PBEsol, for three with moments) was off by a factor of 1.32 on average, where our limit for passing is 1.35, against the measured residual resistivities of 21 crystals with 2 to 26% of vacancies or solutes. It gave 0.6 to 1.3 times the measured value, but 3.5 times for one nitride whose perfect crystal is unstable. It put in the right order all ten pairs that differ only in amount, and whose measured values differ by over 20%. None had interstitials or exchanged atoms, and none was of NiAl, TiN, Ru, Mo, Rh or Ir.", "doubts": ["Some of these results are doubtful; see the notes after them."], "results": {"r²SCAN": {"the residual resistivity, in µΩ·cm": 32.1, "the same from each cell alone, µΩ·cm": [47.2, 12.1, 36.9], "the same from η of 0.2 to 0.6 eV, µΩ·cm": 45.9, "the same for the perfect crystal, which should give zero, µΩ·cm": 1.4, "states at the Fermi level, per eV and atom": 0.1, "the perfect crystal's states there": 0.12}, "PBEsol": {"the residual resistivity, in µΩ·cm": 33.9, "the same from each cell alone, µΩ·cm": [50.9, 14.3, 36.4], "the same from η of 0.2 to 0.6 eV, µΩ·cm": 50.9, "the same for the perfect crystal, which should give zero, µΩ·cm": 1.1, "states at the Fermi level, per eV and atom": 0.11, "the perfect crystal's states there": 0.15}, "LDA": {"the residual resistivity, in µΩ·cm": 33.9, "the same from each cell alone, µΩ·cm": [51.5, 14.3, 35.9], "the same from η of 0.2 to 0.6 eV, µΩ·cm": 50.7, "the same for the perfect crystal, which should give zero, µΩ·cm": 0.9, "states at the Fermi level, per eV and atom": 0.11, "the perfect crystal's states there": 0.16}}, "the methods' range, as % of their mean": 5, "the resistivity over the number of defects for each 100 of all the sites, µΩ·cm": {"r²SCAN": 11, "PBEsol": 12, "LDA": 12}, "the relaxed cells, in PBEsol": {"density, g/cm³": 15.6, "the perfect crystal's density, g/cm³": 15.8, "swelling over the perfect crystal with as many sites, % by volume (unsure by 0.5 points or more)": 2.0, "the largest principal strain of any cell against the perfect crystal, at equal volumes, % (unsure by up to 2 points)": 0.1, "rms move of the atoms from their sites, Å": 0.04, "shortest and typical distance from an atom of the first element to the nearest of the second, Å": {"S–S": [4.13, 5.24], "S–C": [2.8, 2.84], "S–W": [2.27, 2.29], "C–C": [2.8, 2.84], "C–W": [2.14, 2.17], "W–W": [2.75, 2.81]}}, "the first cell": {"vectors, Å": [[8.75, 0.001, -8.541], [5.834, 10.108, 5.693], [7.292, -7.581, 8.542]], "atoms, Å": [["C", 16.05, -5.9, 1.43], ["C", 14.58, -3.4, -1.45], ["C", 4.38, -0.84, 4.26], ["C", 10.23, -5.91, 7.11], ["C", 2.92, 1.67, 1.42], ["C", 11.67, 1.7, -4.27], ["C", 8.73, -3.37, 4.28], ["C", 8.75, -3.36, 7.11], ["C", 7.27, -0.82, 1.44], ["C", 7.3, -0.84, 4.26], ["C", 7.3, -0.81, 7.1], ["C", 13.13, -5.93, 4.27], ["C", 5.83, 1.67, -1.42], ["C", 5.82, 1.68, 1.44], ["C", 5.84, 1.71, 4.26], ["C", 14.6, 1.7, -1.43], ["C", 4.38, 4.22, 1.43], ["C", 4.4, 4.2, 4.29], ["C", 18.98, -0.85, 4.29], ["C", 11.65, -3.37, 4.27], ["C", 11.67, -3.36, 7.11], ["C", 10.2, -0.81, -1.44], ["C", 10.18, -0.82, 1.45], ["C", 10.2, -0.81, 4.28], ["C", 10.21, -0.81, 7.1], ["C", 10.22, -0.85, 9.95], ["C", 8.74, 1.66, -4.27], ["C", 8.73, 1.67, -1.42], ["C", 8.75, 1.68, 1.44], ["C", 8.75, 1.7, 4.27], ["C", 8.76, 1.69, 7.11], ["C", 17.49, 1.68, 1.41], ["C", 7.3, 4.21, 1.43], ["C", 7.3, 4.21, 4.27], ["C", 7.3, 4.21, 7.11], ["C", 13.14, -0.84, 9.97], ["C", 5.84, 6.72, 4.27], ["C", 14.6, 6.72, -1.41], ["C", 14.6, -3.36, 1.43], ["C", 14.59, -3.37, 4.3], ["C", 13.14, -0.83, 1.43], ["C", 13.12, -0.8, 4.28], ["C", 13.11, -0.83, 7.12], ["C", 11.64, 1.7, -1.42], ["C", 11.65, 1.71, 1.44], ["C", 11.66, 1.69, 4.27], ["C", 11.67, 1.69, 7.12], ["C", 11.67, 1.69, 9.96], ["C", 10.23, 4.21, -4.28], ["C", 10.22, 4.22, -1.42], ["C", 10.23, 4.21, 1.44], ["C", 10.22, 4.22, 4.27], ["C", 10.21, 4.21, 7.11], ["C", 10.2, 4.22, 9.94], ["C", 16.07, -0.83, 7.12], ["C", 8.75, 6.75, 1.44], ["C", 8.75, 6.74, 4.27], ["C", 8.75, 6.74, 7.11], ["C", 11.67, -3.39, -4.3], ["C", 7.31, 9.27, 4.27], ["C", 1.48, -0.85, 1.43], ["C", 16.05, -0.83, 1.44], ["C", 16.06, -0.8, 4.28], ["C", 14.59, 1.7, 1.43], ["C", 14.58, 1.68, 4.28], ["C", 14.58, 1.67, 7.12], ["C", 14.6, 1.67, 9.95], ["C", 13.13, 4.2, -1.42], ["C", 13.12, 4.19, 1.41], ["C", 13.13, 4.19, 4.27], ["C", 13.12, 4.2, 7.13], ["C", 13.14, 4.22, 9.94], ["C", 7.3, -5.91, 7.1], ["C", 11.67, 6.72, -1.41], ["C", 11.65, 6.73, 1.41], ["C", 11.65, 6.75, 4.27], ["C", 5.81, -3.37, 1.43], ["C", 5.84, -3.39, 4.25], ["C", 10.21, 9.26, 1.43], ["C", 4.37, -0.85, -1.42], ["C", 4.37, -0.85, 1.42], ["C", 17.49, 1.69, 4.27], ["C", 17.49, 1.67, 7.13], ["C", 16.05, 4.19, 1.4], ["C", 16.02, 4.17, 4.26], ["C", 16.05, 4.17, 7.13], ["C", 10.2, -5.91, 4.29], ["C", 14.59, 6.73, 1.42], ["C", 8.73, -3.35, 1.42], ["C", 13.13, 9.25, -1.42], ["C", 7.28, -0.84, -4.28], ["C", 7.26, -0.84, -1.42], ["C", 18.95, 4.2, 4.26], ["C", 13.12, -5.9, 1.44], ["C", 11.68, -3.37, -1.43], ["C", 10.19, -0.84, -4.3], ["S", 17.51, -3.37, 1.42], ["S", 11.66, -3.39, 1.47], ["S", 7.3, 4.21, -1.42], ["S", 13.13, -0.81, -1.45], ["S", 20.42, 1.68, 4.27], ["S", 8.72, -3.39, -1.44], ["W", 0.07, 0.02, 0.05], ["W", 5.84, -5.07, 5.68], ["W", 4.37, -2.53, 2.83], ["W", 8.76, 10.1, 2.85], ["W", 2.93, -0.01, 0.0], ["W", 2.92, -0.01, 2.83], ["W", 8.75, -5.05, 2.85], ["W", 8.75, -5.05, 5.69], ["W", 8.76, -5.12, 8.48], ["W", 7.21, -2.49, 0.05], ["W", 7.28, -2.52, 2.85], ["W", 7.29, -2.52, 5.68], ["W", 11.67, 10.09, 0.01], ["W", 5.82, -0.01, -2.84], ["W", 5.81, 0.0, 0.0], ["W", 5.82, 0.0, 2.84], ["W", 5.9, 0.05, 5.63], ["W", 4.37, 2.53, 0.0], ["W", 4.37, 2.53, 2.85], ["W", 2.99, 5.08, 2.9], ["W", 11.65, -5.13, -0.05], ["W", 11.66, -5.15, 2.91], ["W", 11.67, -5.05, 5.7], ["W", 10.27, -2.49, -2.91], ["W", 10.21, -2.43, 0.0], ["W", 10.13, -2.48, 2.91], ["W", 10.2, -2.52, 5.7], ["W", 10.27, -2.48, 8.48], ["W", 8.74, -0.01, -5.7], ["W", 8.73, -0.02, -2.85], ["W", 8.73, 0.0, 0.01], ["W", 8.74, 0.02, 2.86], ["W", 8.76, 0.02, 5.69], ["W", 8.76, 0.0, 8.53], ["W", 7.29, 2.44, -2.89], ["W", 7.29, 2.45, 0.06], ["W", 7.29, 2.54, 2.86], ["W", 7.3, 2.54, 5.69], ["W", 13.07, -2.49, 8.6], ["W", 5.86, 5.05, 2.86], ["W", 5.85, 5.04, 5.7], ["W", 14.59, -5.07, -0.01], ["W", 14.59, -5.06, 2.85], ["W", 13.13, -2.6, -2.92], ["W", 13.19, -2.57, 0.0], ["W", 13.19, -2.48, 2.91], ["W", 13.06, -2.48, 5.66], ["W", 11.6, 0.05, -2.91], ["W", 11.6, 0.05, 0.06], ["W", 11.66, 0.01, 2.86], ["W", 11.66, 0.02, 5.7], ["W", 11.67, 0.02, 8.53], ["W", 11.68, -0.07, 11.34], ["W", 10.21, 2.45, -5.65], ["W", 10.2, 2.54, -2.84], ["W", 10.2, 2.54, 0.01], ["W", 10.21, 2.54, 2.86], ["W", 10.21, 2.54, 5.69], ["W", 10.21, 2.53, 8.53], ["W", 16.12, -2.48, 5.66], ["W", 8.82, 5.1, 0.06], ["W", 8.76, 5.06, 2.86], ["W", 8.76, 5.06, 5.69], ["W", 8.75, 5.05, 8.52], ["W", 7.29, 7.58, 2.85], ["W", 7.29, 7.58, 5.69], ["W", 15.99, -2.48, -0.06], ["W", 15.99, -2.48, 2.9], ["W", 14.65, 0.06, 0.05], ["W", 14.59, 0.02, 2.86], ["W", 14.59, 0.0, 5.7], ["W", 14.59, -0.01, 8.54], ["W", 13.13, 2.53, -2.84], ["W", 13.12, 2.52, 0.0], ["W", 13.12, 2.52, 2.85], ["W", 13.12, 2.52, 5.7], ["W", 13.13, 2.52, 8.53], ["W", 13.2, 2.56, 11.33], ["W", 11.68, 5.04, -2.83], ["W", 11.68, 5.05, 0.01], ["W", 11.67, 5.05, 2.85], ["W", 11.67, 5.06, 5.69], ["W", 11.67, 5.05, 8.53], ["W", 10.21, 7.58, 0.01], ["W", 10.2, 7.58, 2.85], ["W", 10.19, 7.58, 5.69], ["W", 17.52, 0.0, 2.85], ["W", 17.52, 0.01, 5.7], ["W", 16.05, 2.53, -0.01], ["W", 16.04, 2.51, 2.84], ["W", 16.03, 2.5, 5.7], ["W", 16.04, 2.51, 8.55], ["W", 14.59, 5.05, -0.01], ["W", 14.58, 4.96, 2.78], ["W", 14.58, 4.97, 5.75], ["W", 13.13, 7.5, -2.79], ["W", 13.13, 7.57, 0.0], ["W", 13.05, 7.62, 2.79], ["W", 18.89, 2.56, 2.78], ["W", 18.9, 2.55, 5.75], ["W", 17.49, 5.05, 2.83], ["W", 16.04, 7.57, -0.02]]}, "notes_on_the_results": {"doubts": ["In r²SCAN, PBEsol and LDA the cells differ so much that the value is over 15% unsure.", "In r²SCAN, PBEsol and LDA a higher range of η moves the value by over 20%.", "In r²SCAN, PBEsol and LDA the cells have so few levels near the Fermi level that the extrapolation is doubtful."]}, "run_times": ["relaxations with the learned potential PET-MAD, and not DFT, 4 runs (204 atoms): 20 to 28 s each on 4 vCPUs (Intel Xeon).", "PBEsol relaxation, in VASP, 4 runs (204 atoms): 679 to 1,326 s each on 32 vCPUs (AMD EPYC, Intel Xeon).", "r²SCAN single point with optical matrix elements, in VASP, 6 runs (204 atoms): 1,204 to 1,633 s each on 32 vCPUs (AMD EPYC, Intel Xeon).", "PBEsol single point with optical matrix elements, in VASP, 6 runs (204 atoms): 842 to 1,495 s each on 32 vCPUs (AMD EPYC, Intel Xeon).", "LDA single point with optical matrix elements, in VASP, 6 runs (204 atoms): 804 to 1,177 s each on 32 vCPUs (AMD EPYC, Intel Xeon)."]}